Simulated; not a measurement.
{"title": "Selective deposition: MoOF₄ [tetrafluorooxomolybdenum] on a layer of the inhibitor SiMe₃(NMe₂) [(dimethylamino)trimethylsilane] on bare W(110)", "layer": {"each_molecule_binds_by": "SiMe₃(NMe₂) → SiC₅H₁₄N* + ½ H₂", "molecules_in_the_full_cell": 3, "molecules_per_nm2": 2.0, "note": "The layer is taken as given here, whether or not it would form and last at a process's temperature."}, "notation": "A star marks what is bound to the surface, and an inhibitor's group is written as its formula in square brackets.", "series": [{"series": "Selective deposition: MoOF₄ [tetrafluorooxomolybdenum] on a layer of SiMe₃(NMe₂) [(dimethylamino)trimethylsilane] on each surface", "what_changes": "the surface"}, {"series": "Selective deposition: each precursor on a layer of SiMe₃(NMe₂) [(dimethylamino)trimethylsilane] on bare W(110)", "what_changes": "the precursor"}, {"series": "Selective deposition: MoOF₄ [tetrafluorooxomolybdenum] on a layer of each inhibitor on bare W(110)", "what_changes": "the inhibitor"}], "method": {"slab": "The slab was cut from the bulk crystal, with 4 atomic layers. The lowest 2 are held at the bulk's places. Its pattern was then repeated in a wider cell. Learned potentials proposed the layer's packing. For this record DFT relaxed all but the 42 held atoms of the slab's 147 (W₈₄Si₃C₁₅H₄₂N₃), in a periodic cell of 12.94 by 12.94 Å at 118° (1.48 nm²) that is 25 Å high. Those atoms and that height are the full layer's.", "dft": "Plane-wave PAW DFT, with a cutoff of 570 eV (around which the plane waves fade out), a 2×2 mesh of k-points shifted from Γ by 0.5 and 0.5 of a step, Gaussian smearing of 0.2 eV and a dipole correction. Each gas is one molecule in a box, at the same cutoff. Structures were converged on r²SCAN+rVV10's own forces, to 0.05 eV/Å, or at worst 0.1, unless a doubt says otherwise, by our optimiser, in which a learned potential only chooses the next point. Each energy is then a single point with a search for lower electronic states, magnetic ones included. The values in optB88-vdW and rev-vdW-DF2 are such single points on r²SCAN+rVV10's structures, and not those methods' own minima or saddles.", "search": "The structures were proposed by the potential PET-MAD (PET-MAD-S 1.6, learned from r²SCAN without spin), with D3(BJ) added. For binding, the whole precursor was dropped on the layer from up to 32 starts, and the lowest were briefly annealed with the layer. A reaction's own start counts as bound too, unless the potential's way in to it has a hump that would hinder it. A lower start behind such a hump is noted, or listed as a reaction if it binds by over 1.8 eV. Each search's energies count from the lowest, in DFT, of a few forms of the layer alone, among them any lower one that it had itself made. These reactions were searched, unless a note says otherwise: the sort that is fastest on the clean face and up to two others, at the roomiest places that the layer leaves, and the likeliest of a few sorts of attack on the inhibitor. For each, the precursor was lowered into the layer from up to 32 starts, held with its bonds half made, and annealed. The lowest structures were climbed to saddles, or scanned along those bonds. Where the top was low, the precursor was also drawn back out by stages, to look for a higher point on its way in. DFT then converged the best path's top and its products, but didn't follow the path between them. A saddle has a negative curvature in DFT along the reacting bonds, and may have soft unstable motions besides. Where none was reached, the top is a structure that springs held, without the springs' energy, which can lie above or below the true saddle. Where the way in has a top too, the values are for the one whose free energy at 500 K is estimated to be higher, and each rate takes whichever is higher by its own method and temperature. A second learned potential also annealed some of the best structures, and its structure is used where DFT found that clearly lower. A lower pose or path, or another reaction altogether, may exist.", "warnings": "The optimiser's points go through the program's interface for dynamics, which can warn of a trajectory's energy whenever the search jumps to an unrelated structure. A real change of electronic state at a given structure shows against its single point, and is then listed as a doubt.", "states": "All of these are r²SCAN+rVV10's, unless a key names another method. An atom's number is its place in the cell, and a bonded neighbour is any atom within about 1.3 times the sum of the covalent radii, which at a saddle can be a mere contact. Energies count from the surface before the step, with any arriving gas far away. Atoms' moments are Hirshfeld's. The dipole is the whole cell's, and is positive where its positive end is on top. The room above a site is the mean distance to the inhibitors' nearest heavy atom from points 1.5, 3 and 4.5 Å above it, each counted up to 6 Å. Positions are those of the precursor and the atoms that hold it, with the vacuum along +z.", "rates": "Rates are by transition-state theory, from each named method's energies on r²SCAN+rVV10's structures, with a value for each temperature. The spread is the range of the methods' logarithms. rev-vdW-DF2 and optB88-vdW are close kin, so their agreement shows little. Gases are ideal, with their translation, rigid rotation, symmetry number and spin. Vibrations from the clean face are r²SCAN+rVV10's harmonic ones for the same sort of state without the inhibitor, so they leave out any entropy that crowding takes. Estimated vibrations come from a rule of ours, which turns a gas's rigid motions into soft vibrations and is fitted to calculated ones, so their prefactors are only typical ones. On 919 calculated states, most of them outside that fit, it misses the free energy's thermal part by 12% on average (about 13-fold in a rate at 280 °C), and by far more with bulky ligands, so it's shifted to match a like calculated state where there is one. Every site is taken to cover 0.2 nm², to match the calculated one, to ignore its neighbours and to trap each molecule that strikes it while it's empty. Desorption follows from that by detailed balance. “At once” marks a constant over kT/h, about 10¹³ s⁻¹, where this theory fails and no spread is given. A reaction's rate is how fast an unreacted site is converted for good, if that were its only reaction. A product can fall back until its by-product leaves, or until a further step uses it up, which is assumed to take a second. Only the time that a site spends unreacted is counted, so a rate can exceed that step's. A reaction with no barrier, whose product lies below the bound molecule, is taken straight from the gas, with no wait as that molecule, so its rate is an upper limit. The rate includes the wait for a molecule, so it can't exceed the collisions, and methods that all reach that limit may still differ on the barrier. Tunnelling, other conformers and a weakly bound molecule's free gliding are left out, so the spread isn't the whole error. These are single steps on an ideal face, and not rates of growth."}, "known_errors": ["This method's transition states missed our check against measurements: r²SCAN+rVV10 put 18 of 19, mostly of small molecules on silicon and metals, lower against the gas than experiments do, and was off by 0.38 eV on average (76% of their mean size, or 3.7 decades in a rate at 250 °C), and rev-vdW-DF2 by 0.30 eV (59%). A second check judged r²SCAN+rVV10's mean errors by pass marks that we fixed beforehand. Its measurements are mostly of small molecules, and its desorptions mostly of weakly bound ones, near 200 K. The 55 free-energy barriers to desorption from metals were 22% off, mostly too high, which passes, but is no better than guessing one value for all (rev-vdW-DF2 was 30% off, mostly too low, and misses). Without Au and Ag r²SCAN+rVV10's error is 32%, which would miss. The 31 on bare oxides and graphite were 18% off, which passes (rev-vdW-DF2 was 29% off, and misses). The 20 prefactors of desorption were 1.5 decades off, mostly too high, which only just passes, but is no better than guessing one value for all. The 16 free-energy barriers to a first reaction on metals were 26% off, mostly too low, which misses (rev-vdW-DF2 was 26% off, mostly too low, and misses). The 14 free-energy barriers to a layer's decomposition on metals were 51% off, mostly too high, which misses, and is no better than guessing one value for all (rev-vdW-DF2 was 50% off, and misses). The worst was four times too high, in a perfect layer that left its fragments no free site, and 3 more layers gave no value. The 10 chances that a precursor reacts at a collision were 4.2 decades off, too high in 8, which misses, and is no better than guessing one value for all (rev-vdW-DF2 was 4.0 decades off, too high in 8, and misses). About half of those references are our estimates from the dose that saturates a face, whereas the calculation is for its best site. The 12 chances that H₂ or CH₄ reacts at a collision with a metal were 1.6 decades off, too high in 12, which passes (rev-vdW-DF2 was 1.0 decades off, too high in 10, and passes). The 43 full layers' densities were 27% off, which misses. On metals the outcome was right for 42 of 43 molecules that react on heating, and 18 of 27 that leave whole, which misses. Another 5 of its slowest cases hadn't ended. No rate was checked for a precursor of Mo, Ru or Hf, on a native oxide, or for any precursor on a layer.", "The layer is one packing in a small periodic cell, on an ideal slab, and a missing molecule repeats in every cell. A real layer has a range of gaps, and boundaries and dirt, and can spread aside to make room. A co-reactant can also change it, as by hydrolysing a silane's remaining ligands. So these numbers don't say whether a real film grows. No barrier in a layer has been checked against a measurement.", "Forty cases on layers were searched again, from another seed and with twice the effort. In r²SCAN+rVV10, 76 bound states moved by 0.06 eV on average (5% of the binding), and three were lower by 0.2 to 0.9 eV. 126 reactions' tops moved by 0.15 eV (13% of their mean distance from the gas's level): 12 were lower by 0.2 to 1.3 eV, and 14 higher by 0.2 to 1.0. So the fastest rate at 250 °C moved over a hundredfold on 17 of 75 faces. Both searches share their potentials and their rules for sites, and can miss the same path.", "Outside the rates, energies are electronic ones, extrapolated to no smearing, with no zero-point, thermal or entropy terms and no spin–orbit coupling. They hold for this slab and coverage, and the slab's size wasn't varied for this case.", "These are calculated steps on ideal slabs, and no forecast of whether or where a film grows, even where the methods agree. A rule that we built on such steps called 22 of 50 published cases of selective deposition rightly (44%), where always saying “no selectivity” gets 25."], "on_the_full_layer": {"the_layer_alone": {"room_above_the_roomiest_site_Å": 2.4, "work_function_eV": 2.84, "dipole_e_Å": 1.8}, "binding": {"value": {"quantity": "adsorption energy of the whole precursor, which is negative where it binds", "eV": {"r²SCAN+rVV10": -2.01, "optB88-vdW": -1.66, "rev-vdW-DF2": -1.43}, "agreement": "The slab's 3 methods with dispersion agree on the sign, and span 0.58 eV, or 29% of r²SCAN+rVV10's value."}, "held_by": "bonding of its O to the face's W", "shortest_distances_Å": {"its O to the face's W": 2.07}, "height_of_its_Mo_above_the_undisturbed_layer's_highest_heavy_atom_Å": -0.9, "bader_charge_of_the_bound_molecule_e": -1.17}, "reactions": [{"sort": "scission of its Mo–O bond", "equation": "MoOF₄ → MoF₄* + O*", "outcome": "Its products didn't keep their bonds as DFT relaxed them."}], "not_searched": ["No further reaction was searched, since in the learned potential the precursor reacts freely with the face itself."], "rates": {"celsius": [250, 400, 550], "gas_pressure_Pa": 10, "log10_collisions_with_a_site_per_second": [4.2, 4.2, 4.1], "the_whole_molecule": {"vibrations": "estimated", "entropy_of_adsorption_J_per_mol_K_at_400_C_and_1_bar": -202, "desorption": {"log10_prefactor_per_second_at_400_C": 18.5, "arrhenius_activation_energy_eV_at_400_C": {"r²SCAN+rVV10": 1.96, "rev-vdW-DF2": 1.37, "optB88-vdW": 1.6}, "log10_rate_constant_per_second": {"r²SCAN+rVV10": [-0.4, 3.9, 6.5], "rev-vdW-DF2": [5.3, 8.2, 10.1], "optB88-vdW": [3.1, 6.5, 8.7], "spread": [5.7, 4.3, 3.6]}}, "log10_share_of_sites_taken_if_it_did_not_react": {"r²SCAN+rVV10": [0.0, -0.2, -2.4], "rev-vdW-DF2": [-1.1, -4.1, -6.0], "optB88-vdW": [0.0, -2.4, -4.6], "spread": [1.1, 3.9, 3.6]}}}, "notes_on_the_results": {"doubts": ["No reaction with lasting products was found, which doesn't show that there is none."]}}, "on_the_layer_with_one_molecule_missing": {"the_layer_alone": {"room_above_the_roomiest_site_Å": 4.3, "work_function_eV": 3.26, "dipole_e_Å": 1.46}, "binding": {"value": {"quantity": "adsorption energy of the whole precursor, which is negative where it binds", "eV": {"r²SCAN+rVV10": -4.7, "optB88-vdW": -4.22, "rev-vdW-DF2": -4.09}, "agreement": "The slab's 3 methods with dispersion agree on the sign, and span 0.61 eV, or 13% of r²SCAN+rVV10's value."}, "held_by": "bonding of its Mo to the face's W, bonding of its O to the face's W and bonding of its F to the face's W", "shortest_distances_Å": {"its O to the face's W": 1.98, "its Mo to the face's W": 2.65}, "height_of_its_Mo_above_the_undisturbed_layer's_highest_heavy_atom_Å": -2.8, "bader_charge_of_the_bound_molecule_e": -2.01}, "reactions": [{"sort": "scission of its Mo–O bond", "equation": "MoOF₄ → MoF₄* + O*"}, {"sort": "the reaction of a pose as DFT relaxed it", "equation": "MoOF₄ → its products* (Mo–F parted)", "outcome": "A pose that the learned potential had reached from the gas, with springs keeping the precursor whole, reacted as DFT relaxed it. No barrier before that pose was searched for.", "values": [{"quantity": "reaction energy with all the products on the surface, from the layer and the gas apart", "eV": {"r²SCAN+rVV10": -4.96, "optB88-vdW": -4.42, "rev-vdW-DF2": -4.28}, "agreement": "The slab's 3 methods with dispersion agree on the sign, and span 0.68 eV, or 14% of r²SCAN+rVV10's value."}], "states": [{"state": "the products on the surface", "energy_eV": -4.96, "height_of_its_Mo_above_the_undisturbed_layer's_highest_heavy_atom_Å": -2.7, "bonded_neighbours_Å": {"Mo127": "O128 1.83, F129 1.91, F132 2.02, F130 2.08, W82 2.62, W64 2.78, W81 2.84, W65 3.24"}, "bader_charges_e": {"Mo127": 1.61}, "work_function_eV": 3.62, "dipole_e_Å": 1.17}], "positions_Å": {"the products on the surface": "W64 2.40 3.74 12.72; W65 2.15 6.53 12.74; W66 -0.60 8.24 12.67; W81 -0.20 2.74 12.76; W82 -0.47 5.43 12.69; Mo127 0.74 4.47 14.82; O128 2.40 3.72 14.69; F129 -0.38 5.04 16.25; F130 1.80 6.26 14.86; F131 -0.71 6.98 14.29; F132 -0.16 2.67 14.92"}}], "not_searched": ["No further reaction was searched, since in the learned potential the precursor reacts freely with the face itself."], "note_on_the_rates": "The bound precursor hardly leaves at these temperatures, so its metal is taken up however slowly it then reacts.", "rates": {"celsius": [250, 400, 550], "gas_pressure_Pa": 10, "log10_collisions_with_a_site_per_second": [4.2, 4.2, 4.1], "the_whole_molecule": {"vibrations": "estimated", "entropy_of_adsorption_J_per_mol_K_at_400_C_and_1_bar": -202, "desorption": {"log10_prefactor_per_second_at_400_C": 18.5, "arrhenius_activation_energy_eV_at_400_C": {"r²SCAN+rVV10": 4.64, "rev-vdW-DF2": 4.04, "optB88-vdW": 4.16}, "log10_rate_constant_per_second": {"r²SCAN+rVV10": [-26.3, -16.3, -9.9], "rev-vdW-DF2": [-20.4, -11.7, -6.2], "optB88-vdW": [-21.6, -12.6, -7.0], "spread": [5.9, 4.6, 3.7]}}, "log10_share_of_sites_taken_if_it_did_not_react": {"r²SCAN+rVV10": [0.0, 0.0, 0.0], "rev-vdW-DF2": [0.0, 0.0, 0.0], "optB88-vdW": [0.0, 0.0, 0.0], "spread": [0.0, 0.0, 0.0]}}, "reactions": [{"equation": "MoOF₄ → MoF₄* + O*"}, {"equation": "MoOF₄ → its products* (Mo–F parted)", "note": "No barrier was found on the path to its product, so its rate is an upper limit.", "vibrations": "estimated", "log10_chance_that_a_colliding_molecule_reacts_before_it_leaves": {"r²SCAN+rVV10": [0.0, 0.0, 0.0], "rev-vdW-DF2": [0.0, 0.0, 0.0], "optB88-vdW": [0.0, 0.0, 0.0], "spread": [0.0, 0.0, 0.0]}, "log10_rate_per_site_per_second_if_it_were_the_only_reaction": {"r²SCAN+rVV10": [4.2, 4.2, 4.1], "rev-vdW-DF2": [4.2, 4.2, 4.1], "optB88-vdW": [4.2, 4.2, 4.1], "spread": [0.0, 0.0, 0.0]}}]}}, "run_times": ["annealing of the layer with the learned potential PET-MAD and D3(BJ), 2 runs (126 to 147 atoms): 424 to 437 s each on 16 vCPUs (AMD EPYC).", "search for the precursor's poses on the layer with the learned potential PET-MAD and D3(BJ), 2 runs (132 to 153 atoms): 458 to 602 s each on 16 vCPUs (Intel Xeon).", "search for the precursor's reaction in the layer with the learned potential PET-MAD and D3(BJ), 2 runs (132 to 153 atoms): 2,401 to 4,752 s each on 16 vCPUs (AMD EPYC).", "r²SCAN+rVV10 relaxation of a molecule in the DFT code, with the learned potential PET-MAD choosing the steps (6 atoms): 30 s on 8 vCPUs (AMD EPYC).", "r²SCAN+rVV10 single point of a molecule in the DFT code, with a search for lower electronic states (6 atoms): 47 s on 8 vCPUs (AMD EPYC).", "r²SCAN+rVV10 relaxation, with the learned potential PET-MAD choosing the steps, 7 runs (126 to 153 atoms): 166 to 855 s each on 16 vCPUs (AMD EPYC, Intel Xeon).", "anneals by molecular dynamics, and relaxations with a learned potential, and not DFT, 4 runs (132 to 153 atoms): 94 to 190 s each on one shared H100.", "r²SCAN+rVV10 single point, with a search for lower electronic states, 10 runs (126 to 153 atoms): 1,024 to 2,690 s each on 16 vCPUs (AMD EPYC, Intel Xeon).", "r²SCAN+rVV10 relaxation, with the learned potential PET-MAD choosing the steps, 2 runs (132 to 153 atoms): 471 to 491 s each on 32 vCPUs (AMD EPYC).", "r²SCAN+rVV10 single point, with a search for lower electronic states, 5 runs (132 to 153 atoms): 365 to 633 s each on 32 vCPUs (AMD EPYC, Intel Xeon).", "r²SCAN+rVV10 held relaxation, with the learned potential PET-MAD choosing the steps, 2 runs (153 atoms): 382 to 733 s each on 16 vCPUs (AMD EPYC, Intel Xeon).", "r²SCAN+rVV10 held relaxation, with the learned potential PET-MAD choosing the steps, 2 runs (153 atoms): 954 to 1,598 s each on 32 vCPUs (AMD EPYC, Intel Xeon).", "rev-vdW-DF2 single point, with a search for lower electronic states, 5 runs (126 to 153 atoms): 494 to 938 s each on 16 vCPUs (AMD EPYC, Intel Xeon).", "optB88-vdW single point, with a search for lower electronic states, 5 runs (126 to 153 atoms): 399 to 2,701 s each on 16 vCPUs (AMD EPYC, Intel Xeon).", "rev-vdW-DF2 single point of a molecule in the DFT code, with a search for lower electronic states (6 atoms): 29 s on 8 vCPUs (AMD EPYC).", "optB88-vdW single point of a molecule in the DFT code, with a search for lower electronic states (6 atoms): 25 s on 8 vCPUs (AMD EPYC).", "rev-vdW-DF2 single point, with a search for lower electronic states, 5 runs (132 to 153 atoms): 279 to 704 s each on 32 vCPUs (AMD EPYC, Intel Xeon).", "optB88-vdW single point, with a search for lower electronic states, 5 runs (132 to 153 atoms): 385 to 1,051 s each on 32 vCPUs (AMD EPYC, Intel Xeon).", "r²SCAN+rVV10 search for a saddle in the DFT code, with the learned potential PET-MAD choosing the steps (132 atoms): 2,508 s on 16 vCPUs (Intel Xeon).", "r²SCAN+rVV10 search for a saddle in the DFT code, with the learned potential PET-MAD choosing the steps (132 atoms): 2,386 s on 32 vCPUs (Intel Xeon)."]}